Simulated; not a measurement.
{"formula": "Mg3Sc2UN6", "space_group": "C2/m", "property": "electric field gradients and quadrupole couplings", "method": {"name": "r²SCAN", "program": "dft", "known_error": "In our tests on 74 crystals, 83 quadrupole couplings of various elements lay typically 10% from the measured ones, and within 25% four times in five, though small ones can be far off."}, "notes": ["The gradients are for atoms at rest. Vzz is the tensor's principal value of largest size. A coupling is the size of eQVzz/h, for the isotope's tabulated quadrupole moment Q (Stone, IAEA, INDC(NDS)-0833, 2021). A site's number counts its element's sites in the structure's order. The gradients are calculated with harder PAW data than usual, which can change the gradients at elements other than U by about a tenth.", "Spin–orbit coupling is left out, which can move the gradients at and beside U. In our tests it moved some heavy elements' by next to nothing, and Bi's in Bi₂Se₃ by over half.", "The remaining notes are on the crystal's structure and ground state.", "In our tests against measurement, r²SCAN bound U₂N₃ too strongly, by 0.12 to 0.15 eV per atom, though it had UN's formation energy right.", "The gap in r²SCAN is typically 20 to 30% too narrow, by our tests.", "With spin–orbit coupling a gap in r²SCAN is usually too narrow, so it needn't be nearer the real one than the gap without."], "structure": {"cell": {"a": 5.587, "b": 9.693, "c": 5.438, "beta": 109.87}, "sites": [["Mg", "2a", 0, 0, 0], ["Mg", "4g", 0, 0.3284, 0], ["Sc", "4h", 0, 0.1664, 0.5], ["U", "2d", 0, 0.5, 0.5], ["N", "4i", 0.2531, 0, 0.7328], ["N", "8j", 0.2429, 0.3366, 0.739]], "relaxed_in": "r²SCAN", "starting_structure": "a calculated one from the Alexandria database"}, "values": {"sites": {"Mg1": {"Vzz_1e21_V_per_m2": 0.65, "asymmetry": 0.65, "isotope": "25Mg", "quadrupole_coupling_size_MHz": 3.12, "highest_NQR_line_MHz": 0.876}, "Mg2": {"Vzz_1e21_V_per_m2": -0.4, "asymmetry": 0.02, "isotope": "25Mg", "quadrupole_coupling_size_MHz": 1.9, "highest_NQR_line_MHz": 0.571}, "Sc": {"Vzz_1e21_V_per_m2": 1.44, "asymmetry": 0.06, "isotope": "45Sc", "quadrupole_coupling_size_MHz": 7.67, "highest_NQR_line_MHz": 1.64}, "U": {"Vzz_1e21_V_per_m2": 22.6, "asymmetry": 0.0, "Vzz_axis": "at 53° to its shortest bond (to N)"}, "N1": {"Vzz_1e21_V_per_m2": -0.77, "asymmetry": 0.42, "isotope": "14N", "quadrupole_coupling_size_MHz": 0.379, "highest_NQR_line_MHz": 0.324}, "N2": {"Vzz_1e21_V_per_m2": -0.74, "asymmetry": 0.57, "isotope": "14N", "quadrupole_coupling_size_MHz": 0.368, "highest_NQR_line_MHz": 0.328}}}, "ground_state": {"method": "r²SCAN", "program": "dft", "energy_above_hull_meV_per_atom": 31, "magnetic_order": "none"}, "run_times": {"this_property": ["r²SCAN single point with electric field gradients (12 atoms, 288 k-points, 800 eV cutoff): 75 s on 4 vCPUs (Intel Xeon)."]}}